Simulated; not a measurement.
{"formula": "UHBr2", "space_group": "P6_3/mmc", "property": "refractive index and optical absorption", "method": {"name": "r²SCAN+rVV10 by independent particles, moved to HSE06's gap, without excitons, local fields, phonons or spin–orbit coupling", "program": "dft", "known_error": "We have no test on magnets, and in our tests on 54 other crystals with direct gaps over 1.2 eV, it missed the refractive index measured below the gap by 3% on average."}, "notes": ["Spin–orbit coupling, which is left out, splits a partly filled f shell, and may change the gap and this spectrum markedly.", "The onsets share the error of HSE06's gap. We have no test on such magnets, and in our tests on four magnetic dioxides of actinides HSE06 missed the measured gap by 0.3 eV on average.", "The remaining notes are on the crystal's structure and ground state.", "A partly filled 5f shell has several states in r²SCAN, and a calculation can end in one that is up to 0.1 eV per atom above the lowest, with another gap and another ranking of the magnetic orders.", "The ground state's moments on uranium are the spins alone, without the orbital moments that spin–orbit coupling brings. The real moments on uranium, and their order, may be quite different, or they may vanish.", "r²SCAN puts the filled 5f levels of uranium too high and the empty ones too low, so the real gap may be much wider than r²SCAN's, as it was by 1.5 to 2 eV in our tests of three dioxides.", "With spin–orbit coupling a gap in r²SCAN+rVV10 is usually too narrow, so it needn't be nearer the real one than the gap without.", "r²SCAN+rVV10 can choose the wrong magnetic order, or give one to a crystal that really has none."], "caution": "Some of these results are doubtful; see the notes after them.", "values": {"refractive_index_at_long_wavelengths": 2.17, "electronic_permittivity": 4.73, "refractive_index_at_589_nm": 2.38, "refractive_index_at_589_nm_by_polarisation": {"across c": 2.48, "along c": 2.16}, "birefringence_at_long_wavelengths": 0.188, "birefringence_at_589_nm": 0.391, "abbe_number": null, "onset_of_direct_absorption_at_1_per_μm_eV": 2.24, "onset_above_band_gap_eV": 0.06, "onset_of_direct_absorption_at_10_per_μm_eV": 2.84, "direct_absorption_at_589_nm_per_μm": 0, "efficiency_of_an_ideal_solar_cell_0.5_μm_thick_by_direct_absorption_percent": 17.1}, "structure": {"cell": {"a": 3.97, "c": 14.036}, "sites": [["U", "2b", 0, 0, 0.25], ["H", "2c", "1/3", "2/3", 0.25], ["Br", "4f", "1/3", "2/3", 0.6102]], "relaxed_in": "r²SCAN+rVV10", "starting_structure": "a calculated one, made by putting other elements into a structure from the Materials Project or the Crystallography Open Database and relaxing it with the learned potential PET-OMat"}, "ground_state": {"method": "r²SCAN+rVV10", "program": "dft", "energy_above_hull_meV_per_atom": 0, "magnetic_order": "antiferromagnetic"}, "notes_on_the_results": {"notes": ["Every transition is moved up by 1.17 eV, which makes the least direct gap 2.22 eV, as in HSE06. The band gap in HSE06 is 2.18 eV, and without phonons nothing is absorbed between the two.", "The transition across r²SCAN+rVV10's least direct gap is forbidden or nearly so: its Kane energy 2|p|²/m is under 0.01 eV. No transition at that point up to 3.0 eV higher has a mean Kane energy of 1 eV.", "The polarisations' onsets lie close together: their spread, from where one reaches 1 per μm to where all do, is 0.08 eV.", "Up to 9 eV, the mean ε₂, smoothed by 0.1 eV, has 5 peaks, of which the lowest in energy and the most prominent are 1.3 at 2.8 eV, 3.3 at 3.4 eV, 1.0 at 4.1 eV and 5.6 at 7.0 eV.", "The mean index rises by 0.0481 from 656 to 486 nm, for an Abbe number of 28.7, which doesn't count, since the crystal absorbs at or near those wavelengths.", "Sunlight (AM1.5G) offers 10.9 mA/cm² above the band gap of 2.18 eV, of which a film 500 nm thick on a mirror, with no reflection at its front, absorbs 9.9. With only the radiative loss of a perfect absorber with that gap, a film's efficiency would be 17.1%. That is as uncertain as the absorption near the edge.", "The shift exceeds the gap that it corrects, so the strength of the absorption near the edge is uncertain. Where that absorption is strong, the index is uncertain too, even at long wavelengths. In a magnet one shift for all transitions is crude, and those within an ion's own shell, which colour many such crystals, are missing. Its magnetic order, with its orbitals, has less symmetry than the given structure, and so adds to any difference between polarisations. Domains, or warmth, would average that part out. Local fields would lower the index and the absorption most for light polarised perpendicular to its layers. In our tests on four layered semiconductors, that index less the one within the layers was 0.2 to 0.6 too high, so a large birefringence may be half the real one, and a small one many times too small or of the wrong sign. With uranium, spin–orbit coupling could lower the edge by anything from almost nothing to about 1.2 eV, and no value from this spectrum is corrected for that. If p, d or f levels of uranium form a band edge, spin–orbit coupling mixes them, which can brighten a weak or forbidden transition, though not one that parity forbids. r²SCAN+rVV10 misplaces the f levels of uranium, so the transitions from or to them are unreliable.", "The order of its spins splits polarisations that the given structure makes alike, so the spread of the onsets is unsure, and the birefringence may owe something to that order."]}, "run_times": {"this_property": ["HSE06 single point with band energies, 2 runs (32 atoms, 12 k-points, bands at 7 k-points, spin-polarised): 11 to 15 min each on 32 vCPUs (Intel Xeon).", "PBEsol+U single point, 2 runs (32 atoms, 4 k-points, spin-polarised): 20 to 60 s each on 4 vCPUs (AMD EPYC).", "PBEsol+U single point (32 atoms, 4 k-points, spin-polarised): 72 s on 16 vCPUs (AMD EPYC).", "PBEsol+U search for the lowest filling of the orbitals (32 atoms, 4 k-points, spin-polarised, light settings): 2.0 min on 4 vCPUs (AMD EPYC).", "r²SCAN+rVV10 single point with independent-particle optics, 2 runs (32 atoms, 108 k-points, spin-polarised): 2.3 min (1 k-point for the optics, 143 empty bands) and 47 min (236 empty bands, k·p interpolation between the k-points) on 16 vCPUs.", "Together these used 28 vCPU-hours."]}}